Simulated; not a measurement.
{"formula": "Zr2TiAgC", "space_group": "P4/mmm", "property": "optical response and colour of a metal", "method": {"name": "r²SCAN", "program": "dft", "known_error": "In our tests on 21 metals, its reflectance near 633 nm missed the measured one by 4 percentage points in the median, but by 19 to 28 in copper, TiN and AuAl₂, and in an earlier test by 38 in VN."}, "notes": ["The spectrum is that of independent particles, without local fields or spin–orbit coupling. The free electrons' damping isn't calculated, but taken as 0.1 eV. The transitions between bands are smeared by 0.1 eV, and their lifetimes, which would smooth peaks and dips, are left out.", "A reflectance is a flat surface's at normal incidence, and the colour is that of its mirror reflection in daylight. They and ε are means over polarisations. The film is free-standing and has that mean ε, and the sunlight is AM1.5G. The sphere is far smaller than the wavelength, and a value for a range is a mean over photon energy. The dip is the lowest clear local minimum from 390 to 750 nm, and its place is only rough.", "r²SCAN puts the filled d bands of Ag too high, so any transitions from them begin too low, in a true metal by some tenths of an eV.", "The lowest plasmon is taken as the first energy at which ε₁ rises through zero with an ε₂ under 2, or under 5 if that zero is sharp. The strongest peak of energy loss can lie far higher. Over 8 eV ε₁ often grazes zero, so the plasmon can be many eV wide, and another zero could have counted. Its energy hasn't been tested against measurement."], "values": {"unscreened_plasma_energy_of_free_electrons_eV": 3.35, "least_unscreened_plasma_energy_over_polarisations_eV": 3.08, "polarisation_of_plasmon_and_onset": "across c", "lowest_plasmon_eV": 9.84, "interband_onset_eV": null, "reflectance_percent": {"450 nm": 50, "550 nm": 49, "633 nm": 45, "650 nm": 45}, "permittivity_at_633_nm": {"ε1": 8.0, "ε2": 16}, "dip_in_reflectance": {"wavelength_nm": 670, "reflectance_percent": 45}, "interband_ε2": {"0.5 eV": 15, "0.75 eV": 20, "1 eV": 21, "1.25 eV": 19, "1.5 eV": 22, "2 eV": 16, "3 eV": 13, "5 eV": 10}, "colour_CIELAB": {"L*": 75, "a*": -2, "b*": -1, "C*": 3}, "sunlight_absorbed_by_an_opaque_piece_percent": 51, "daylight_through_a_10_nm_film_percent": 24, "width_of_hyperbolic_range_eV": 0.0, "absorption_of_a_small_sphere_in_water_um2_per_um3": {"400 to 700 nm": 14, "700 to 1350 nm": 5.5}, "mean_interband_ε2_from_800_to_2500_nm": 20}, "structure": {"cell": {"a": 4.531, "c": 4.216}, "sites": [["Zr", "2e", 0, 0.5, 0.5], ["Ti", "1a", 0, 0, 0], ["Ag", "1c", 0.5, 0.5, 0], ["C", "1b", 0, 0, 0.5]], "relaxed_in": "r²SCAN", "starting_structure": "a calculated one from the Alexandria database"}, "ground_state": {"method": "r²SCAN", "program": "dft", "energy_above_hull_meV_per_atom": 97, "magnetic_order": "none"}, "notes_on_the_results": {"notes": ["The free electrons' plasma energy is 3.35 eV (3.5 across c and 3.1 along c). The plasmon is given for light polarised across c, where the crystal conducts best. That polarisation's ε₁ first rises through zero at 0.62 eV, but with an ε₂ of 17 that is too damped to count as a plasmon. The lowest zero that is sharp, or has little loss, is the plasmon at 9.84 eV.", "Up to 8 eV, the mean ε₂ of the transitions between bands has local peaks of 22 at 0.9 eV, 19 at 2.4 eV, 11 at 4.8 eV and 9.6 at 6.2 eV. For light polarised across c, the ε₂ of the transitions between bands is already over 1 at 0.3 eV, the lowest energy that is looked at, so no onset is given. A clear window, in which it stays under 1 just above the plasmon, is looked for only where the plasmon lies under 5 eV.", "Between 0.5 and 5 eV, a small sphere of it in water absorbs with its most prominent peak at 3.72 eV, where its cross-section for each volume is 42 μm² per μm³ and ε is −0.09 + 7.1i for the polarisation that absorbs most. The sphere's plasmon needs ε₁ near −3.5 and a small ε₂.", "From 4.89 eV to 5.75 eV, ε₁ is negative for one polarisation and positive for another, and that is the widest of several such stretches. But to count as hyperbolic it has to be larger in size than ε₂ in both, and no such range is 0.05 eV wide. Within that stretch it comes nearest at 5.10 eV, where ε is 1.9 + 9.4i across c and −2.7 + 13i along c."]}, "run_times": {"this_property": ["r²SCAN single point with independent-particle optics (5 atoms, 686 k-points, 73 bands, k·p interpolation between the k-points): 24 s on 4 vCPUs (AMD EPYC)."]}}